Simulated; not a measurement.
{"film": "amorphous InGaZnO₄ (cooled at 3 K/ps)", "defect": "one added H", "series": "Added H atoms in amorphous InGaZnO₄ (cooled at 3 K/ps), from site to site", "method": "Plane-wave PAW DFT in our DFT code, at the one k-point (¼, ¼, ¼) and at the film's own fixed lattice. r²SCAN found the structures, with the middle of a smooth cutoff at 330 eV in the searches and then at 540 eV. HSE06, DD-PBE0 and HISS are single points at those structures, at 510 eV. DD-PBE0 has 1/ε∞ = 0.275 of exact exchange, by the film's calculated ε∞, and HISS is a double range-separated hybrid. An even number of electrons was relaxed without spin, and then tested for a lower magnetic state in r²SCAN, but in the hybrids only at saddles with a narrow gap. \"HSE06, relaxed\" is no single point, but has each structure converged again in HSE06. At each charge DFT relaxed starting structures about the site, and for a full shell that stayed there a learned potential proposed more. The lowest form at the site was taken, which needn't be the lowest in the cell. Where hops were searched, it then settled, step by step, into any lower minimum that it reaches with its electrons kept, either over less than 0.2 eV or, if that minimum is no hop away, by a way no higher than its lowest hop. Values are for the settled form unless they say otherwise. H was searched throughout one sphere, of radius 3.5 Å about an O, so its forms lie at different places. At +1 it's a hydroxyl. At −1 it was searched as H⁻ on metal, and separately as a hydroxyl beside two electrons that metals trap within 4.2 Å of the H, and a level takes the lower of those in each method unless it says otherwise. That second search mostly began by drawing two metals together as the O between them made way. It had no learned potential, hops or settling, so how fast its form arises is unknown, and charge 0 wasn't started from it. A hop moves an O or H by over 1.5 Å to another site, or changes what an H is bonded to. It keeps any trapped electrons at every minimum and saddle on its way, and in r²SCAN has a barrier back of at least 0.15 eV. Its barrier is r²SCAN's highest saddle over the start, with no zero-point energy or correction for images. Where it has several, those within 0.1 eV of that one were tested too, and some lower ones, as where its prefactor is large. Its rate adds the waiting time over any of them that lengthens the wait by a quarter or more in some method. An untested one may still be the slowest. A rate is along that one way, and counts no time in any minimum but the start. A hop's end may fall further. A single hop may be undone, so these aren't the activation energies of diffusion. Climbing-image nudged elastic bands (NEBs) ran towards the likeliest neighbouring minima. A saddle was sought at each hump, and any that converged was relaxed down both sides, until saddles, or NEBs with no hump, joined the two ends, or a few rounds had run. The lowest hops found are given, with each sort of end in turn. Rates are from harmonic transition-state theory with quantum modes and no thermal expansion, times Skodje and Truhlar's tunnelling factor for a parabolic barrier. A prefactor is one saddle's rate divided by exp(−barrier/kT), so it includes the zero-point energy, which the barrier leaves out. Every method's rate has r²SCAN's prefactor, in which any other mode within 15 cm⁻¹ of zero counts as 15. The modes are the whole cell's, at the lower cutoff. Structures and charges are r²SCAN's. In, Ga and Zn count as bonded to O within 2.65, 2.35 and 2.5 Å, and to H within 2.45, 2.2 and 2.25. A bond to O is broken or made if it passes that by 0.15 Å on both sides. Coordinates are in Å from the O, the vacant site, the H or the middle of two H.", "film's_making": "The film is modelled by 8 cubic, periodic and stoichiometric cells of 168 atoms, with no surface and no hydrogen of their own. A learned potential cooled each from a melt, at 3 K/ps from 1,900 to 700 K, at no pressure. r²SCAN relaxed the cells to zero pressure, though a cube keeps a shear stress of about 1 GPa, and aged them: it put a vacancy (neutral, and +2) or a proton at each O, or a hydride beside each metal atom, relaxed, undid that and relaxed again, and kept any form that was over 0.04 eV lower with no O–O or metal–metal bond. A wider search can still find lower ones. A sputtered or ALD film isn't made so, and its structure may differ.", "known_errors": "At 34 sites r²SCAN's search was repeated with twice the effort and another seed. Of their 50 lowest barriers, 37 stayed within 0.05 eV. The rest moved by a median of 24%, and three several-fold, mostly as the defect began in another form. At the full cutoff and with opposite finite differences, 12 hops' r²SCAN prefactors moved by 0.08 of a decade (root mean square; 20%), but the harmonic approximation itself wasn't tested. Converged again in cells eight times as large, in r²SCAN at the lower cutoff, 61 barriers moved by 0.10 eV (root mean square; 12% of their mean), and most where the defect rearranges the film widely. Nine more had saddles whose filled level lay over r²SCAN's conduction edge or within 0.3 eV of it, and at least four of those ionised. Even with their electrons kept at the defect, the nine fell by 25% on average (17% in HSE06 at those structures), and two by over 75%. At the same structures, 31 r²SCAN barriers differed in VASP by 0.05 eV (root mean square; 6%). Against the RPA at the same structures, 36 barriers of defects with H were on average 12% lower in r²SCAN, and 7 to 8% in HSE06 and DD-PBE0, while HISS's scattered by 12%. For 24 of bare vacancies, the root mean square difference was 5% in HSE06 and DD-PBE0, 10% in r²SCAN and 14% in HISS. ", "lab_check": "We found no measurement of single hops in a film, or of H⁻'s, so only H⁺'s long-range diffusion was tested. For H⁺ in crystalline In₂O₃, HSE06's diffusivity at 450 °C was 6 times the measured one, within our bar of 30 times, but its activation energy was 44% (0.21 eV) too high, which misses our bar of 25%. In amorphous InGaZnO₄, HSE06's diffusivity (a geometric mean of eight cells) was off from four measured ones by a factor of 12 (from the logarithms' root mean square), within the bar of 30, being about 12 times too low at 100 °C and 19 times too high at 400. Its activation energy was 54% (0.44 eV) over the slope through those four, which misses the bar of 25%, and the other methods' were 46 to 68% over. The search was widened after the first comparison, in which HSE06 had a factor of 14 and 61%. The four are from one study, by way of a later paper's figure, of films rich in H whose ratio we took to be 1:1:1, and don't lie on one line: deuterium's slope up to 200 °C is 0.89 eV, and H's from 300 °C is 1.29. In crystalline ZnO, where we set no bar as measured slopes disagree, HSE06's diffusivity at 300 °C was about 85 times two measured ones, which traps may lower. Models of films' anneals and transistors' drift that were built on like calculations have missed their tests against measurements.", "cell": {"atoms": "In24 Ga24 Zn24 O96", "side_Å": 12.86, "film's_density_g/cm³": 5.88}, "site": "cell 1, site 100, an O that was chosen at random, apart from its cell's others", "charges": [{"charge": "+1", "start": {"hydrogen_is": "a hydroxyl", "hydrogen": [{"nearest_O_Å": 0.972, "next_O_Å": 2.2, "between_those_O_Å": 3.1, "nearest_O's_metals": "Ga at 1.94 Å (5 O), In at 2.29 Å (6 O), In at 2.62 Å (6 O)", "Bader_charge_e": 0.59}]}, "search": "33 relaxations at neighbouring places, 82 NEBs and 110 saddles", "hops": [{"hop": "the proton moves to another O", "saddles_on_the_way": 3, "at_the_highest": "H turns on its O", "H_moves_Å": [3.12], "film's_change": {"furthest_move": "Ga by 0.80 Å", "move_over_0.5_Å": "1 Ga", "bonds_broken": "1 In–O and 2 Ga–O", "bonds_made": "1 Ga–O and 1 Zn–O"}, "saddle": {"its_unstable_mode_moves_most": "H", "hydrogen": [{"nearest_O_Å": 0.976, "next_O_Å": 2.07, "between_those_O_Å": 3.02, "nearest_O's_metals": "Ga at 1.96 Å (6 O), In at 2.49 Å (6 O), In at 2.49 Å (6 O)", "Bader_charge_e": 0.58}], "atoms_within_3.5_Å_of_the_moving_H_xyz": "H 0.00 0.00 0.00; O 0.23 0.91 0.26; O -0.98 -1.76 -0.44; Ga 1.32 1.23 -1.33; In -0.99 -0.25 2.09; O 0.64 -1.46 1.85; O -0.18 0.50 -2.46; O 2.31 -0.43 -1.44; Zn 0.51 -2.69 0.37; Zn -1.29 -1.14 -2.23; O -2.86 0.27 1.47; In 1.56 1.89 2.13; O 2.63 2.04 0.06", "imaginary_wavenumber_cm⁻¹": 78}, "end": {"hydrogen_is": "a hydroxyl", "hydrogen": [{"nearest_O_Å": 0.988, "next_O_Å": 1.77, "between_those_O_Å": 2.58, "nearest_O's_metals": "Zn at 1.97 Å (4 O), Zn at 2.05 Å (4 O), In at 2.23 Å (6 O)", "Bader_charge_e": 0.59}]}, "end_over_the_start_eV": {"r²SCAN": 0.22, "HSE06": 0.11, "DD-PBE0": 0.09, "HISS": 0.0, "HSE06, relaxed": 0.13}, "barrier_eV": {"r²SCAN": 0.41, "HSE06": 0.41, "DD-PBE0": 0.4, "HISS": 0.41, "HSE06, relaxed": 0.41}, "barrier's_range_across_methods": {"eV": 0.01, "percent_of_their_mean": 2}, "zero-point_change_eV": 0.0, "other_saddles_that_slow_it": [{"over_r²SCAN's_highest_eV": {"r²SCAN": 0.0, "HSE06": -0.02, "DD-PBE0": -0.01, "HISS": 0.0}, "imaginary_wavenumber_cm⁻¹": 816, "zero-point_change_eV": -0.09, "prefactor_THz": {"100 °C": 27.0, "250 °C": 9.9, "400 °C": 5.8}}, {"over_r²SCAN's_highest_eV": {"r²SCAN": -0.07, "HSE06": -0.11, "DD-PBE0": -0.11, "HISS": -0.11}, "imaginary_wavenumber_cm⁻¹": 64, "zero-point_change_eV": 0.01, "prefactor_THz": {"100 °C": 0.94, "250 °C": 0.94, "400 °C": 0.91}}], "rates": {"100 °C": {"prefactor_THz": 1.6, "log10_of_the_rate_per_second": {"r²SCAN": 6.5, "HSE06": 6.7, "DD-PBE0": 6.7, "HISS": 6.6, "HSE06, relaxed": 6.6}, "range_in_decades": 0.2, "H's_rate_over_D's": 1.2}, "250 °C": {"prefactor_THz": 1.6, "log10_of_the_rate_per_second": {"r²SCAN": 8.0, "HSE06": 8.2, "DD-PBE0": 8.2, "HISS": 8.1, "HSE06, relaxed": 8.2}, "range_in_decades": 0.2, "H's_rate_over_D's": 1.2}, "400 °C": {"prefactor_THz": 1.6, "log10_of_the_rate_per_second": {"r²SCAN": 8.8, "HSE06": 9.0, "DD-PBE0": 9.0, "HISS": 8.9, "HSE06, relaxed": 9.0}, "range_in_decades": 0.2, "H's_rate_over_D's": 1.2}}, "notes": ["Its rates, and H's over D's (in r²SCAN), count the other saddles given too, while the barrier and the prefactor beside them are those of r²SCAN's highest alone. A height over it is from single points at both saddles, as the search left them, with spin tested only at a narrow gap. Relaxed HSE06 takes HSE06's."]}, {"hop": "the proton moves to another O", "saddles_on_the_way": 1, "at_the_highest": "a rearrangement on the way", "H_moves_Å": [3.16], "film's_change": {"furthest_move": "Zn by 0.75 Å", "move_over_0.5_Å": "1 Zn, 1 Ga and 2 O", "bonds_broken": "1 Ga–O and 1 Zn–O", "bonds_made": "1 Zn–O"}, "saddle": {"its_unstable_mode_moves_most": "O", "hydrogen": [{"nearest_O_Å": 1.002, "next_O_Å": 1.77, "between_those_O_Å": 2.75, "nearest_O's_metals": "Zn at 1.99 Å (4 O), Zn at 2.01 Å (5 O), In at 2.31 Å (6 O)", "Bader_charge_e": 0.61}], "moving_O's_metals": "Ga at 1.80 Å (4 O), In at 2.12 Å (5 O)", "atoms_within_3.5_Å_of_the_moving_O_xyz": "O 0.00 0.00 0.00; H -0.32 -0.68 -1.60; Ga 1.50 0.43 -0.89; In -0.87 -1.12 1.58; O -0.56 -0.79 -2.57; O 2.70 1.16 0.35; In 1.59 1.02 2.32; O 1.25 2.01 -1.86; O 2.36 -1.15 -1.51; O 0.62 -2.53 1.65; O -0.10 0.23 3.21; O -1.19 -2.96 -0.52; O 0.67 2.70 1.67; O -2.89 -0.93 1.27; Zn -1.63 0.88 -2.85; O -2.44 2.16 1.01", "imaginary_wavenumber_cm⁻¹": 65}, "end": {"hydrogen_is": "a hydroxyl", "hydrogen": [{"nearest_O_Å": 0.974, "next_O_Å": 2.0, "between_those_O_Å": 2.9, "nearest_O's_metals": "Zn at 2.01 Å (4 O), Zn at 2.09 Å (5 O), In at 2.23 Å (6 O)", "Bader_charge_e": 0.59}]}, "end_over_the_start_eV": {"r²SCAN": 0.83, "HSE06": 0.8, "DD-PBE0": 0.79, "HISS": 0.79, "HSE06, relaxed": 0.8}, "barrier_eV": {"r²SCAN": 1.08, "HSE06": 1.05, "DD-PBE0": 1.05, "HISS": 1.06, "HSE06, relaxed": 1.05}, "barrier's_range_across_methods": {"eV": 0.03, "percent_of_their_mean": 3}, "zero-point_change_eV": -0.01, "rates": {"100 °C": {"prefactor_THz": 12.0, "log10_of_the_rate_per_second": {"r²SCAN": -1.5, "HSE06": -1.1, "DD-PBE0": -1.2, "HISS": -1.3, "HSE06, relaxed": -1.1}, "range_in_decades": 0.4, "H's_rate_over_D's": 1.2}, "250 °C": {"prefactor_THz": 11.0, "log10_of_the_rate_per_second": {"r²SCAN": 2.7, "HSE06": 2.9, "DD-PBE0": 2.9, "HISS": 2.8, "HSE06, relaxed": 3.0}, "range_in_decades": 0.3, "H's_rate_over_D's": 1.1}, "400 °C": {"prefactor_THz": 11.0, "log10_of_the_rate_per_second": {"r²SCAN": 5.0, "HSE06": 5.1, "DD-PBE0": 5.1, "HISS": 5.1, "HSE06, relaxed": 5.2}, "range_in_decades": 0.2, "H's_rate_over_D's": 1.1}}}, {"hop": "the proton moves to another O", "saddles_on_the_way": 1, "H_moves_Å": [3.26], "film's_change": {"furthest_move": "Zn by 1.10 Å", "move_over_0.5_Å": "1 Zn and 3 O", "bonds_broken": "1 Ga–O and 1 Zn–O", "bonds_made": "1 Zn–O"}, "saddle": {"its_unstable_mode_moves_most": "H", "hydrogen": [{"nearest_O_Å": 1.126, "next_O_Å": 1.32, "between_those_O_Å": 2.44, "nearest_O's_metals": "Ga at 1.87 Å (4 O), Zn at 2.06 Å (4 O), In at 2.34 Å (5 O)", "Bader_charge_e": 0.6}], "atoms_within_3.5_Å_of_the_moving_H_xyz": "H 0.00 0.00 0.00; O 1.03 0.46 0.08; O -1.15 -0.64 -0.07; Ga -0.67 -0.81 -1.82; In 0.07 0.31 2.21; Ga 2.26 -0.88 0.50; O -0.46 1.10 -2.25; O -0.87 1.97 1.50; Zn 1.34 1.81 -1.44; O 1.38 -1.33 2.11; O 0.74 -2.04 -1.92; In -2.37 -1.90 1.27; O -1.65 -0.54 2.92", "imaginary_wavenumber_cm⁻¹": 340}, "end": {"hydrogen_is": "a hydroxyl", "hydrogen": [{"nearest_O_Å": 0.981, "next_O_Å": 1.8, "between_those_O_Å": 2.77, "nearest_O's_metals": "Ga at 1.88 Å (4 O), In at 2.35 Å (6 O)", "Bader_charge_e": 0.6}]}, "end_over_the_start_eV": {"r²SCAN": 0.66, "HSE06": 0.65, "DD-PBE0": 0.65, "HISS": 0.66, "HSE06, relaxed": 0.65}, "barrier_eV": {"r²SCAN": 1.1, "HSE06": 1.06, "DD-PBE0": 1.06, "HISS": 1.07, "HSE06, relaxed": 1.05}, "barrier's_range_across_methods": {"eV": 0.05, "percent_of_their_mean": 5}, "zero-point_change_eV": -0.07, "rates": {"100 °C": {"prefactor_THz": 40.0, "log10_of_the_rate_per_second": {"r²SCAN": -1.3, "HSE06": -0.8, "DD-PBE0": -0.8, "HISS": -0.8, "HSE06, relaxed": -0.6}, "range_in_decades": 0.7, "H's_rate_over_D's": 2.6}, "250 °C": {"prefactor_THz": 20.0, "log10_of_the_rate_per_second": {"r²SCAN": 2.7, "HSE06": 3.1, "DD-PBE0": 3.0, "HISS": 3.0, "HSE06, relaxed": 3.2}, "range_in_decades": 0.5, "H's_rate_over_D's": 2.1}, "400 °C": {"prefactor_THz": 13.0, "log10_of_the_rate_per_second": {"r²SCAN": 4.9, "HSE06": 5.2, "DD-PBE0": 5.1, "HISS": 5.1, "HSE06, relaxed": 5.3}, "range_in_decades": 0.4, "H's_rate_over_D's": 1.8}}}]}, {"charge": "−1", "start": {"hydrogen_is": "H on metal", "hydrogen": [{"nearest_O_Å": 2.41, "its_metals": "Ga at 1.58 Å (4 O), Zn at 2.01 Å (4 O)", "Bader_charge_e": -0.42}]}, "search": "22 relaxations at neighbouring places, 15 NEBs and 22 saddles", "ionising": "It can give electrons to the conduction band, as it becomes a hydroxyl. In r²SCAN the lowest such way found has its top 1.16 eV over the start. That is only an upper bound, and has no rate, since the band lies well over its true edge at this k-point.", "hops": [{"hop": "H moves among the metals", "saddles_on_the_way": 1, "H_moves_Å": [2.93], "film's_change": {"furthest_move": "O by 1.10 Å", "move_over_0.5_Å": "5 O and 2 Ga", "bonds_broken": "1 In–O and 1 Ga–O", "bonds_made": "2 In–O, 1 Ga–O and 1 Zn–O"}, "saddle": {"its_unstable_mode_moves_most": "H", "hydrogen": [{"nearest_O_Å": 2.398, "its_metals": "Ga at 1.63 Å (4 O), Ga at 2.16 Å (5 O)", "Bader_charge_e": -0.45}], "atoms_within_3.5_Å_of_the_moving_H_xyz": "H 0.00 0.00 0.00; Ga -0.88 1.33 -0.32; Ga 1.25 -0.11 -1.76; O 0.19 -1.98 -1.33; O 0.95 -0.01 2.25; O 0.13 1.55 -1.94; O -2.42 0.20 -0.71; O 0.01 2.41 0.88; O 2.49 -0.73 -0.47; In -1.77 -2.03 -0.53; Ga 2.42 -0.69 1.36; O -1.19 -2.41 1.50; Zn 1.32 1.86 2.17; Zn 1.82 -2.93 -0.52", "imaginary_wavenumber_cm⁻¹": 163}, "end": {"hydrogen_is": "H on metal", "hydrogen": [{"nearest_O_Å": 2.393, "its_metals": "Ga at 1.60 Å (4 O), Ga at 1.91 Å (4 O)", "Bader_charge_e": -0.45}]}, "end_over_the_start_eV": {"r²SCAN": 0.15, "HSE06": 0.2, "DD-PBE0": 0.19, "HISS": 0.2, "HSE06, relaxed": 0.19}, "barrier_eV": {"r²SCAN": 0.59, "HSE06": 0.62, "DD-PBE0": 0.63, "HISS": 0.69, "HSE06, relaxed": 0.63}, "barrier's_range_across_methods": {"eV": 0.11, "percent_of_their_mean": 17}, "zero-point_change_eV": -0.04, "rates": {"100 °C": {"prefactor_THz": 66.0, "log10_of_the_rate_per_second": {"r²SCAN": 5.9, "HSE06": 5.4, "DD-PBE0": 5.3, "HISS": 4.4, "HSE06, relaxed": 5.3}, "range_in_decades": 1.5, "H's_rate_over_D's": 1.1}, "250 °C": {"prefactor_THz": 59.0, "log10_of_the_rate_per_second": {"r²SCAN": 8.1, "HSE06": 7.8, "DD-PBE0": 7.7, "HISS": 7.1, "HSE06, relaxed": 7.7}, "range_in_decades": 1.1, "H's_rate_over_D's": 1.1}, "400 °C": {"prefactor_THz": 56.0, "log10_of_the_rate_per_second": {"r²SCAN": 9.4, "HSE06": 9.1, "DD-PBE0": 9.0, "HISS": 8.5, "HSE06, relaxed": 9.0}, "range_in_decades": 0.8, "H's_rate_over_D's": 1.1}}}, {"hop": "from H on metal to a hydroxyl", "saddles_on_the_way": 1, "H_moves_Å": [2.59], "film's_change": {"furthest_move": "Zn by 0.72 Å", "move_over_0.5_Å": "1 Zn", "bonds_broken": "1 Ga–O and 1 Zn–O"}, "saddle": {"its_unstable_mode_moves_most": "H", "hydrogen": [{"nearest_O_Å": 1.345, "next_O_Å": 2.66, "between_those_O_Å": 3.25, "nearest_O's_metals": "Zn at 2.00 Å (4 O), In at 2.18 Å (5 O), In at 2.20 Å (5 O)", "its_metals": "Ga at 1.63 Å (3 O), Zn at 2.12 Å (4 O)", "Bader_charge_e": 0.04}], "atoms_within_3.5_Å_of_the_moving_H_xyz": "H 0.00 0.00 0.00; O -0.90 -0.65 -0.76; Ga 1.06 1.24 0.00; Zn -1.97 0.03 0.78; In 0.19 -2.54 -0.66; O 1.79 0.87 -1.75; O 0.08 2.71 -0.86; O -2.05 -1.72 1.63; In -1.12 -0.43 -2.94; O -1.79 1.10 2.38; O 0.76 -2.80 1.42; Ga -0.54 -1.97 2.59; O 0.43 -0.54 3.33; O 2.21 -2.23 -1.33; O 2.36 2.38 0.60; O 2.84 -0.25 2.00", "imaginary_wavenumber_cm⁻¹": 1084}, "end": {"hydrogen_is": "a hydroxyl", "hydrogen": [{"nearest_O_Å": 0.998, "next_O_Å": 1.63, "between_those_O_Å": 2.63, "nearest_O's_metals": "Zn at 2.08 Å (4 O), In at 2.22 Å (5 O), In at 2.31 Å (5 O)", "Bader_charge_e": 0.59}], "trapped_electrons": {"of_the_highest_filled_level": "Ga with 3 O has 25% (and gains 0.83 e), Zn with 3 O has 15% (and gains 0.29 e)", "closest_of_those_metals": "Ga–Zn at 2.41 Å, against 3.74 in the perfect film"}}, "end_over_the_start_eV": {"r²SCAN": 0.75, "HSE06": 0.66, "DD-PBE0": 0.67, "HISS": 0.75, "HSE06, relaxed": 0.66}, "barrier_eV": {"r²SCAN": 1.35, "HSE06": 1.42, "DD-PBE0": 1.44, "HISS": 1.52, "HSE06, relaxed": 1.42}, "barrier's_range_across_methods": {"eV": 0.18, "percent_of_their_mean": 12}, "zero-point_change_eV": -0.05, "rates": {"100 °C": {"prefactor_THz": 120.0, "log10_of_the_rate_per_second": {"HSE06": -5.1, "DD-PBE0": -5.4, "HISS": -6.5, "HSE06, relaxed": -5.1}, "range_in_decades": 1.4, "H's_rate_over_D's": 2.9}, "250 °C": {"prefactor_THz": 54.0, "log10_of_the_rate_per_second": {"HSE06": 0.1, "DD-PBE0": -0.1, "HISS": -0.9, "HSE06, relaxed": 0.1}, "range_in_decades": 1.0, "H's_rate_over_D's": 2.0}, "400 °C": {"prefactor_THz": 40.0, "log10_of_the_rate_per_second": {"HSE06": 3.0, "DD-PBE0": 2.8, "HISS": 2.2, "HSE06, relaxed": 3.0}, "range_in_decades": 0.8, "H's_rate_over_D's": 1.7}}, "notes": ["At the saddle, in r²SCAN, the highest filled level lies over the conduction edge or within 0.3 eV of it, so in a larger cell the band may take its electrons.", "At the end, in r²SCAN, the highest filled level lies over the conduction edge or within 0.3 eV of it, so in a larger cell the band may take its electrons."]}]}], "note_on_the_runs": "A run of rough relaxations has up to four, with the time of all and the steps of the longest.", "run_times": ["rough r²SCAN relaxations of a search, in our DFT code, 11 runs (169 atoms): 145 to 606 s each on 8 vCPUs (AMD EPYC).", "rough r²SCAN bands, with their saddles and descents, in our DFT code, 97 runs (169 atoms): 189 to 3,045 s each on 8 vCPUs (AMD EPYC, Intel Xeon).", "rough r²SCAN relaxations of a search, in our DFT code, 6 runs (169 atoms): 292 to 797 s each on 4 vCPUs (AMD EPYC, Intel Xeon).", "r²SCAN saddle search and single point, in our DFT code, 6 runs (169 atoms): 221 to 803 s each on 8 vCPUs (AMD EPYC, Intel Xeon).", "single points in HSE06, DD-PBE0, HISS, with the search for lower states, in our DFT code, 5 runs (169 atoms): 38 to 53 s each on one H100.", "HSE06 saddle search and single point, in our DFT code, 3 runs (169 atoms): 30 to 34 s each on one H100.", "r²SCAN relaxation and single point, in our DFT code, 5 runs (169 atoms): 179 to 529 s each on 8 vCPUs (AMD EPYC, Intel Xeon).", "single points in HSE06, DD-PBE0, HISS, with the search for lower states, in our DFT code, 5 runs (169 atoms): 37 to 92 s each on one H200.", "HSE06 relaxation and single point, in our DFT code, 3 runs (169 atoms): 21 to 28 s each on one H200.", "the whole cell's rough r²SCAN force constants, by finite differences, in our DFT code, 6 runs (169 atoms): 187 to 213 s each on one H100.", "HSE06 relaxation and single point, in our DFT code, 2 runs (169 atoms): 24 to 29 s each on one H100.", "HSE06 saddle search and single point, in our DFT code, 2 runs (169 atoms): 26 to 30 s each on one H200.", "the whole cell's rough r²SCAN force constants, by finite differences, in our DFT code, 3 runs (169 atoms): 175 to 205 s each on one H200.", "single points in r²SCAN, HSE06, DD-PBE0, HISS, with the search for lower states, in our DFT code, 3 runs (169 atoms): 41 to 49 s each on one H100."]}